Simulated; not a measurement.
{"formula": "Rb2MnSeS2", "space_group": "C2/m", "property": "orbital make-up of the electronic states", "method": {"name": "r²SCAN+rVV10, with Löwdin's projections of the states", "program": "our DFT code", "known_error": "In our tests on 61 crystals, our DFT code and VASP agreed within 0.05 eV on a centre and 1 point on a share nine times in ten, but another choice of orbitals often changes a share by 10 to 60% of itself, and typically moves a centre by 0.1 eV, or by 0.3 for an early metal's d and 0.7 for a metal's p."}, "notes": ["Our DFT code projects the states on free atoms' orbitals, made orthogonal by Löwdin's method, and our own script averages over energy, so counts and shares are approximate.", "A shell's centre is the mean energy of the middle 80% of its filled states, over all its element's atoms, and its marks are the means around their 10% and 90% points. Its count includes its share of the bonds, so a formally empty shell has one too.", "Energies are from the valence-band top, and states are counted down to −12 eV, or −17 for Rb 4p, Se 4p and S 3p. A shell may have gaps between its marks, so its centre is a mean and needn't be a level. Weight in a distant band can pull a mark far out, and the centre too.", "The shares of the highest filled and the lowest empty state are means over any states that are degenerate with them. Those within 0.3 eV can differ, since a flatter band nearby can outweigh that state.", "The rest of the states lies in shells that aren't named, such as most elements' outer s, or in no orbital, as between the atoms. Most metals' empty p shells aren't projected on, so their neighbours' counts and shares take in part of that weight.", "These states are calculated without spin–orbit coupling, which would split Rb 4p and Se 4p.", "The remaining notes are on the crystal's structure and ground state.", "Without a U, the gap in r²SCAN+rVV10 of a compound with moments on an open d shell can be several times too narrow.", "r²SCAN+rVV10 can choose the wrong magnetic order, or give one to a crystal that really has none."], "values": {"filled_shells": {"Rb 4p": {"electrons_per_atom": 6.0, "centre_eV": -10.6, "lower_mark_eV": -10.9, "upper_mark_eV": -10.4}, "Mn 3d": {"electrons_per_atom": 5.5, "centre_eV": -2.82, "lower_mark_eV": -4.2, "upper_mark_eV": -0.6}, "Se 4p": {"electrons_per_atom": 4.8, "centre_eV": -1.59, "lower_mark_eV": -3.1, "upper_mark_eV": -0.4}, "S 3p": {"electrons_per_atom": 4.8, "centre_eV": -2.52, "lower_mark_eV": -4.2, "upper_mark_eV": -0.7}}, "shares_within_0.3_eV_of_the_valence_band_top_percent": {"Mn 3d": 35, "Se 4p": 30, "S 3p": 29, "the rest": 6}, "shares_within_0.3_eV_of_the_conduction_band_bottom_percent": {"S 3p": 41, "Mn 3d": 38, "Se 4p": 15, "the rest": 5}, "shares_of_the_highest_filled_state_percent": {"Mn 3d": 34, "Se 4p": 33, "S 3p": 27, "the rest": 7}, "shares_of_the_lowest_empty_state_percent": {"Mn 3d": 39, "S 3p": 39, "Se 4p": 17, "the rest": 5}}, "structure": {"cell": {"a": 12.809, "b": 6.846, "c": 9.405, "beta": 119.84}, "sites": [["Rb", "4i", 0.0816, 0, 0.3612], ["Rb", "4i", 0.299, 0, 0.1685], ["Mn", "4i", 0.3922, 0, 0.8336], ["Se", "4i", 0.388, 0, 0.5896], ["S", "4g", 0, 0.2613, 0], ["S", "4i", 0.2065, 0, 0.7643]], "relaxed_in": "r²SCAN+rVV10", "starting_structure": "a calculated one from the Open Quantum Materials Database"}, "ground_state": {"method": "r²SCAN+rVV10", "program": "our DFT code", "energy_above_hull_meV_per_atom": 98, "magnetic_order": "antiferromagnetic"}, "notes_on_the_results": {"notes": ["The highest energy at which Rb 4p holds most of the states is −10.29 eV, and the next band begins 5.30 eV above that."]}, "run_times": {"this_property": ["Our DFT code, r²SCAN+rVV10 single point with density of states (24 atoms, 60 k-points, 240-point k-mesh for the density of states, spin-polarised): 3.0 min on 16 vCPUs (Intel Xeon)."]}}